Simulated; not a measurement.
{"formula": "C6H12Cl2GeSe2", "space_group": "Cmc2_1", "property": "Bader charges", "method": {"name": "r²SCAN+rVV10, with Bader's analysis of the density", "program": "our DFT code", "known_error": "In our tests on over 100 crystals, our DFT code's and VASP's mean charges of an element differed by 0.01 e in the median, and by about 0.3 e at most, in perchlorates, where our DFT code's match a calculation with all the electrons."}, "notes": ["Sites are numbered by element in the order of the structure's list, and are given only where an element's atoms differ by 0.05 e or more.", "A Bader charge is not an oxidation state: in a salt it's usually smaller, and in an alloy it also counts how the atoms share the space.", "Our own script averages the atoms' charges, and gives any maximum of the density on a bond between two like atoms of a non-metal or metalloid to those atoms.", "The remaining notes are on the crystal's structure and ground state.", "The gap in r²SCAN+rVV10 is typically 20 to 30% too narrow, by our tests."], "values": {"mean_charges_e": {"Ge": 0.97, "C": -0.11, "H": 0.05, "Se": 0.17, "Cl": -0.65}, "charges_of_unlike_sites_e": {"C1": 0.03, "C2": 0.04, "C3": -0.18, "C4": -0.18, "H1": 0.04, "H2": 0.02, "H3": 0.06, "H4": 0.02, "H5": 0.07, "H6": 0.06, "H7": 0.07, "H8": 0.05}, "mean_basin_volumes_Å3": {"Ge": 21.1, "C": 9.0, "H": 6.4, "Se": 25.9, "Cl": 32.5}}, "structure": {"cell": {"a": 8.985, "b": 11.466, "c": 10.561}, "sites": [["Ge", "4a", 0, 0.0764, -0.003], ["C", "4a", 0, 0.2236, 0.5844], ["C", "4a", 0, 0.4255, 0.2939], ["C", "8b", 0.1446, 0.3796, 0.3491], ["C", "8b", 0.1447, 0.2846, 0.6169], ["H", "4a", 0, 0.1423, 0.6398], ["H", "4a", 0, 0.1959, 0.4852], ["H", "4a", 0, 0.4017, 0.1932], ["H", "4a", 0, 0.4791, 0.7974], ["H", "8b", 0.1504, 0.2845, 0.3481], ["H", "8b", 0.1475, 0.3112, 0.716], ["H", "8b", 0.2394, 0.2274, 0.5983], ["H", "8b", 0.2389, 0.413, 0.2948], ["Se", "8b", 0.1866, 0.4297, 0.5239], ["Cl", "4a", 0, 0.0931, 0.2169], ["Cl", "4a", 0, 0.2727, 0.9522]], "relaxed_in": "r²SCAN+rVV10", "starting_structure": "a measured one from the Crystallography Open Database"}, "ground_state": {"method": "r²SCAN+rVV10", "program": "our DFT code", "energy_above_hull_meV_per_atom": 98, "magnetic_order": "none"}, "run_times": {"this_property": ["Our DFT code, r²SCAN+rVV10 single point with Bader charges (46 atoms, 96 k-points): 27 s on 16 vCPUs (AMD EPYC)."]}}